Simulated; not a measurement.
{"formula": "K2HgUCl6", "space_group": "R3", "property": "band gap", "method": {"name": "HSE06, without phonons or spin–orbit coupling", "program": "dft", "known_error": "We have no test on such magnets, and in our tests on four magnetic dioxides of actinides HSE06 missed the measured gap by 0.3 eV on average."}, "notes": ["The least direct gap is taken within one spin.", "Spin–orbit coupling, which is left out, splits a partly filled f shell, and may change this gap markedly.", "Coordinates of k are in the reciprocal axes of the conventional cell.", "The remaining notes are on the crystal's structure and ground state.", "The ground state's moments on uranium are the spins alone, without the orbital moments that spin–orbit coupling brings. The real moments on uranium, and their order, may be quite different, or they may vanish.", "An order of f orbitals can distort a crystal far more here than it really does.", "r²SCAN+U can choose the wrong magnetic order, or give one to a crystal that really has none."], "caution": "The crystal's structure or ground state is in some doubt; see the notes after the results.", "values": {"band_gap_eV": 2.94, "gap_type": "indirect", "valence_top_at": "zone-boundary point k = (0, 0, 1.5)", "conduction_bottom_at": "zone-boundary point k = (0, 0.5, 1)", "least_direct_gap_eV": 2.98, "least_direct_gap_at": "zone-boundary point k = (0, 0, 1.5)", "band_gap_with_spin_orbit_eV": null, "sizes_of_the_largest_moments_within_atomic_spheres_μB": {"U": 1.87}}, "structure": {"cell": {"a": 7.692, "c": 22.03}, "sites": [["K", "3a", 0, 0, 0], ["K", "3a", 0, 0, 0.4712], ["Hg", "3a", 0, 0, 0.1692], ["U", "3a", 0, 0, 0.6573], ["Cl", "9b", 0.0375, 0.611, 0.2513], ["Cl", "9b", 0.0643, 0.3661, 0.3906]], "relaxed_in": "r²SCAN+U (U = 1 eV on uranium)", "starting_structure": "a calculated one from the Alexandria database"}, "ground_state": {"method": "r²SCAN+U", "program": "dft", "energy_above_hull_meV_per_atom": 55, "band_gap_eV": 1.66, "band_gap_with_spin_orbit_eV": 1.59, "magnetic_order": "ferromagnetic", "kind_of_order_is_decided_in_this_method": false}, "notes_on_the_results": {"notes": ["Both edges belong to the majority spin.", "HSE06 with spin–orbit coupling isn't set up here for magnets. The change that the coupling makes in r²SCAN+U would leave a gap of 2.87 eV, but what it does to this partly filled shell there needn't hold in HSE06.", "The remaining notes are on the crystal's structure and ground state.", "The magnetic order is undecided, since the lowest states are too close to rank with confidence. The spins lie 7.6 Å or more apart and hardly couple, so they would be paramagnetic at all but the lowest temperatures.", "An order of the f orbitals strains the crystal by up to 1.4% and shifts atoms by up to 0.07 Å, which is averaged out in the structure that is given."]}, "run_times": {"this_property": ["HSE06 single point with band energies, 2 runs (10 atoms, 3×3×3 k-mesh, bands at 8 k-points, spin-polarised): 9.8 to 10 min each on 16 vCPUs (Intel Xeon).", "PBEsol+U single point, 3 runs (10 atoms, 8 k-points, spin-polarised): 24 s to 2.0 min each on 4 vCPUs (Intel Xeon), summing to 3.5 min.", "PBEsol+U search for the lowest filling of the orbitals (10 atoms, 8 k-points, spin-polarised, light settings): 2.8 min on 4 vCPUs (Intel Xeon).", "Together these used 5.8 vCPU-hours."]}}